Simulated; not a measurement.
{"formula": "La3Co2Si4", "space_group": "C2/m", "property": "Bader charges", "method": {"name": "r²SCAN, with Bader's analysis of the density", "program": "our DFT code", "known_error": "In our tests on over 100 crystals, our DFT code's and VASP's mean charges of an element differed by 0.01 e in the median, and by about 0.3 e at most, in perchlorates, where our DFT code's match a calculation with all the electrons."}, "notes": ["Sites are numbered by element in the order of the structure's list, and are given only where an element's atoms differ by 0.05 e or more.", "A Bader charge is not an oxidation state: in a salt it's usually smaller, and in an alloy it also counts how the atoms share the space.", "Our own script averages the atoms' charges, and gives any maximum of the density on a bond between two like atoms of a non-metal or metalloid to those atoms.", "Electrons between the atoms, as in an electride, count as an atom's unless the density has a maximum there.", "The remaining notes are on the crystal's structure and ground state.", "r²SCAN puts the magnetic metals Cr, Fe and Co too low in energy beside many of their compounds, so one that has been made can seem unstable, most of all where that element is among its competing phases."], "caution": "The crystal's structure or ground state is in some doubt; see the notes after the results.", "structure": {"cell": {"a": 11.572, "b": 4.073, "c": 8.097, "beta": 108.01}, "sites": [["La", "2a", 0, 0, 0], ["La", "4i", 0.3963, 0, 0.3191], ["Co", "4i", 0.2963, 0, 0.6376], ["Si", "4i", 0.1282, 0, 0.3961], ["Si", "4i", 0.2775, 0, 0.9206]], "relaxed_in": "r²SCAN", "starting_structure": "a calculated one from the Alexandria database"}, "values": {"mean_charges_e": {"La": 1.34, "Co": -0.64, "Si": -0.69}, "charges_of_unlike_sites_e": {"Si1": -0.53, "Si2": -0.84}, "mean_basin_volumes_Å3": {"La": 22.1, "Co": 15.4, "Si": 21.0}}, "ground_state": {"method": "r²SCAN", "program": "our DFT code", "energy_above_hull_meV_per_atom": 67, "magnetic_order": "antiferromagnetic"}, "notes_on_the_results": {"notes": ["The remaining notes are on the crystal's structure and ground state.", "DFT often gives a metal weak moments that the real one lacks, so this one's may not be real."]}, "run_times": {"this_property": ["Our DFT code, r²SCAN single point with Bader charges (18 atoms, 288 k-points, spin-polarised): 1.7 min on 16 vCPUs (AMD EPYC)."]}}